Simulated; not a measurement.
{"formula": "VCrAl", "space_group": "I4mm", "property": "Bader charges", "method": {"name": "r²SCAN, with Bader's analysis of the density", "program": "our DFT code", "known_error": "In our tests on over 100 crystals, our DFT code's and VASP's mean charges of an element differed by 0.01 e in the median, and by about 0.3 e at most, in perchlorates, where our DFT code's match a calculation with all the electrons."}, "notes": ["A Bader charge is not an oxidation state: in a salt it's usually smaller, and in an alloy it also counts how the atoms share the space.", "Our own script averages the atoms' charges, and gives any maximum of the density on a bond between two like atoms of a non-metal or metalloid to those atoms.", "The remaining notes are on the crystal's structure and ground state.", "r²SCAN puts the magnetic metals Cr, Fe and Co too low in energy beside many of their compounds, so one that has been made can seem unstable, most of all where that element is among its competing phases.", "r²SCAN can choose the wrong magnetic order, or give one to a crystal that really has none."], "caution": "The crystal's structure or ground state is in some doubt; see the notes after the results.", "structure": {"cell": {"a": 3.125, "c": 8.598}, "sites": [["V", "2a", 0, 0, 0], ["Cr", "2a", 0, 0, 0.358], ["Al", "2a", 0, 0, 0.6826]], "relaxed_in": "r²SCAN", "starting_structure": "a calculated one from the Open Quantum Materials Database"}, "values": {"mean_charges_e": {"V": 0.29, "Cr": -0.51, "Al": 0.22}, "mean_basin_volumes_Å3": {"V": 13.0, "Cr": 15.5, "Al": 13.5}}, "ground_state": {"method": "r²SCAN", "program": "our DFT code", "energy_above_hull_meV_per_atom": 24, "magnetic_order": "ferrimagnetic"}, "notes_on_the_results": {"notes": ["The remaining notes are on the crystal's structure and ground state.", "Calculated moments can open a gap as narrow as this crystal's in one that is really a metal, as r²SCAN's do in TaSe₂, though a real gap may also be wider."]}, "run_times": {"this_property": ["Our DFT code, r²SCAN single point with Bader charges (3 atoms, 864 k-points, spin-polarised): 26 s on 4 vCPUs (AMD EPYC)."]}}